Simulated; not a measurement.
{"formula": "Mg3TiO2(BO3)2", "space_group": "Pmc2_1", "property": "orbital make-up of the electronic states", "method": {"name": "r²SCAN, with Löwdin's projections of the states", "program": "our DFT code", "known_error": "In our tests on 61 crystals, our DFT code and VASP agreed within 0.05 eV on a centre and 1 point on a share nine times in ten, but another choice of orbitals often changes a share by 10 to 60% of itself, and typically moves a centre by 0.1 eV, or by 0.3 for an early metal's d and 0.7 for a metal's p."}, "notes": ["Our DFT code projects the states on free atoms' orbitals, made orthogonal by Löwdin's method, and our own script averages over energy, so counts and shares are approximate.", "A shell's centre is the mean energy of the middle 80% of its filled states, over all its element's atoms, and its marks are the means around their 10% and 90% points. Its count includes its share of the bonds, so a formally empty shell has one too.", "What a shell has below the lowest energy that is counted, as in the 2s bands of N, O and F, is left out, so its count can be short.", "Energies are from the valence-band top, and states are counted down to −12 eV. A shell may have gaps between its marks, so its centre is a mean and needn't be a level. Weight in a distant band can pull a mark far out, and the centre too.", "The shares of the highest filled and the lowest empty state are means over any states that are degenerate with them. Those within 0.3 eV can differ, since a flatter band nearby can outweigh that state.", "The rest of the states lies in shells that aren't named, such as most elements' outer s, or in no orbital, as between the atoms. Most metals' empty p shells aren't projected on, so their neighbours' counts and shares take in part of that weight.", "The remaining notes are on the crystal's structure and ground state.", "The gap in r²SCAN is typically 20 to 30% too narrow, by our tests."], "structure": {"cell": {"a": 3.091, "b": 9.391, "c": 9.288}, "sites": [["Mg", "2a", 0, 0.0697, 0], ["Mg", "2a", 0, 0.3205, 0.4737], ["Mg", "2b", 0.5, 0.4355, 0.2045], ["Ti", "2b", 0.5, 0.184, 0.7091], ["B", "2a", 0, 0.3808, 0.9302], ["B", "2b", 0.5, 0.121, 0.2728], ["O", "2a", 0, 0.1299, 0.6026], ["O", "2a", 0, 0.2464, 0.8582], ["O", "2a", 0, 0.3833, 0.0746], ["O", "2a", 0, 0.4971, 0.3496], ["O", "2b", 0.5, 0.007, 0.8521], ["O", "2b", 0.5, 0.1114, 0.1278], ["O", "2b", 0.5, 0.2501, 0.3427], ["O", "2b", 0.5, 0.3555, 0.6241]], "relaxed_in": "r²SCAN", "starting_structure": "a calculated one from the Materials Project"}, "values": {"filled_shells": {"Ti 3d": {"electrons_per_atom": 1.9, "centre_eV": -3.74, "lower_mark_eV": -5.7, "upper_mark_eV": -1.8}, "B 2p": {"electrons_per_atom": 1.0, "centre_eV": -4.6, "lower_mark_eV": -5.9, "upper_mark_eV": -2.8}, "O 2p": {"electrons_per_atom": 5.1, "centre_eV": -2.95, "lower_mark_eV": -5.7, "upper_mark_eV": -0.8}}, "shares_within_0.3_eV_of_the_valence_band_top_percent": {"O 2p": 97, "Ti 3d": 1, "the rest": 2}, "shares_within_0.3_eV_of_the_conduction_band_bottom_percent": {"Ti 3d": 84, "O 2p": 13, "the rest": 3}, "shares_of_the_highest_filled_state_percent": {"O 2p": 97, "Ti 3d": 1, "the rest": 2}, "shares_of_the_lowest_empty_state_percent": {"Ti 3d": 80, "O 2p": 14, "the rest": 6}}, "ground_state": {"method": "r²SCAN", "program": "our DFT code", "energy_above_hull_meV_per_atom": 10, "magnetic_order": "none"}, "run_times": {"this_property": ["Our DFT code, r²SCAN single point with density of states (28 atoms, 72 k-points, 648-point k-mesh for the density of states): 76 s on 16 vCPUs (AMD EPYC)."]}}